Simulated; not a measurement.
{"formula": "NaPrCr2O8", "space_group": "I-4m2", "property": "refractive index and optical absorption", "method": {"name": "r²SCAN by independent particles, moved to HSE06's gap, without excitons, local fields, phonons or spin–orbit coupling", "program": "our DFT code", "known_error": "We have no test with 4f electrons held in the core, and in our tests on 54 other crystals with direct gaps over 1.2 eV, it missed the refractive index measured below the gap by 3% on average."}, "notes": ["The 4f electrons of Pr are held in the core, so every transition from or to them is missing, and the real crystal can absorb light below these onsets.", "The chromate ion also absorbs light below this gap, by an excitation within the ion, so the gap is no edge of absorption. The onsets and the Abbe number are then too high, and the index too low.", "The onsets share the error of HSE06's gap. We have no test on chromates, and in our tests on 35 oxides of other early transition metals with wide gaps, HSE06 lay 1.0 eV above the measured edge of absorption on average.", "The remaining notes are on the crystal's structure and ground state.", "Pr is calculated as trivalent, with its 4f electrons held in the core, so their moment and levels are left out. Its PAW file is pslibrary's, regenerated with an added f projector that was set by agreement with VASP.", "Pr's filled 4f level can really lie above the anions' bands, and narrow the gap greatly.", "The gap in r²SCAN is usually too narrow, unless a real 4f level lies inside it."], "structure": {"cell": {"a": 7.336, "c": 6.363}, "sites": [["Na", "2a", 0, 0, 0], ["Pr", "2c", 0, 0.5, 0.25], ["Cr", "2b", 0, 0, 0.5], ["Cr", "2d", 0, 0.5, 0.75], ["O", "8i", 0.1796, 0, 0.6527], ["O", "8i", 0.3243, 0, 0.0902]], "relaxed_in": "r²SCAN", "starting_structure": "a calculated one from the Alexandria database"}, "values": {"refractive_index_at_long_wavelengths": 2.05, "electronic_permittivity": 4.19, "refractive_index_at_589_nm": 2.13, "refractive_index_at_589_nm_by_polarisation": {"across c": 2.09, "along c": 2.22}, "birefringence_at_long_wavelengths": 0.119, "birefringence_at_589_nm": 0.13, "abbe_number": 17, "onset_of_direct_absorption_at_1_per_μm_eV": 3.78, "onset_above_band_gap_eV": 0.16, "onset_of_direct_absorption_at_10_per_μm_eV": 4.23, "direct_absorption_at_589_nm_per_μm": 0, "efficiency_of_an_ideal_solar_cell_0.5_μm_thick_by_direct_absorption_percent": 0.3}, "ground_state": {"method": "r²SCAN", "program": "our DFT code", "energy_above_hull_meV_per_atom": 0, "magnetic_order_without_4f_moments": "none"}, "notes_on_the_results": {"notes": ["Every transition is moved up by 1.08 eV, which makes the least direct gap 3.63 eV, as in HSE06. That is also its band gap.", "The transition across r²SCAN's least direct gap, at Γ, is forbidden or nearly so: its Kane energy 2|p|²/m is under 0.01 eV. No transition at that point up to 3.0 eV higher has a mean Kane energy of 1 eV.", "Some polarisation reaches 1 per μm at 3.77 eV, and at 4.00 eV all of them do, a spread of 0.23 eV. By axis, it is first reached at 3.77 eV across c and 4.00 eV along c.", "Up to 11 eV, the mean ε₂, smoothed by 0.1 eV, has 5 peaks, of which the lowest in energy and the most prominent are 7.9 at 4.7 eV, 4.5 at 6.7 eV, 5.8 at 7.7 eV and 4.2 at 9.7 eV."]}, "run_times": {"this_property": ["Our DFT code, HSE06 single point with band energies (12 atoms, 45 k-points, bands at 4 k-points): 4.2 min on 16 vCPUs (Intel Xeon).", "Our DFT code, r²SCAN single point with independent-particle optics (12 atoms, 5×5×5 k-mesh, 100 bands, k·p interpolation between the k-points): 44 s on 4 vCPUs (Intel Xeon).", "Our DFT code, r²SCAN single point with independent-particle optics (12 atoms, 5×5×5 k-mesh, 1 k-point for the optics, 35 empty bands): 18 s on 4 vCPUs (Intel Xeon).", "Together these used 71 vCPU-minutes."]}}